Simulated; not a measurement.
{"conductor": "NiSi (MnP type)", "space_group": "Pnma", "grain_boundary": "asymmetric 77° boundary (1 0 0)/(3 -2 6)", "series": ["Asymmetric high-angle grain boundaries in NiSi (MnP type)"], "method_of_the_energies": "Plane-wave PAW DFT in our DFT code, at 0 K, without vibrations or spin–orbit coupling. The periodic cell has 336 atoms, and two boundaries about 15 Å apart, which an inversion makes alike. r²SCAN relaxed its atoms (to 0.015 eV/Å, on a coarser mesh, and without the program's test for saddles) and its third vector. The energies are single points on a mesh of 14 k-points in the whole zone, in a single layer along the normal, with a Gaussian smearing of 0.15 eV extrapolated to none, and with the search for lower electronic states on. Those in PBEsol and RPBE are on r²SCAN's structures, scaled evenly to each method's own bulk volume. The plane waves fade out smoothly around 480 eV in r²SCAN, 450 eV in PBEsol and 450 eV in RPBE. The boundary's energy is the excess over the perfect crystal, strained as each grain is, on the same k-points in the plane, so that much of their error cancels.", "method_of_the_resistance": "Landauer transmission at zero bias between two semi-infinite perfect crystals, from plane-wave PAW DFT in our DFT code, in r²SCAN, PBEsol and LAK (the meta-GGA of Lebeda, Aschebrock and Kümmel), all on one structure. The junction's potential comes from a slab of 550 atoms, with about 15 Å or more of each crystal, k-points that span 38 Å or more, a Gaussian smearing of 0.1 eV and no search for lower electronic states. Each crystal's potential comes from a bulk run of its own. The plane waves fade out smoothly around 480 eV in r²SCAN, 360 eV in PBEsol and 570 eV in LAK. The conductance per area, G, is averaged over the electrons' energies at 300 K, with the atoms at rest, and is summed over 34 inequivalent k-points in r²SCAN, on a fixed mesh of 8×8. With G₁ and G₂ the perfect crystals' ballistic conductances, the specific resistance is 1/G − (1/G₁ + 1/G₂)/2, a formula that takes the arriving electrons' directions to be randomised. 1 fΩ m² is 10⁻¹⁵ Ω m². The junction is one boundary of the periodic cell, cut midway to the next on each side, and not relaxed again. The program's second, refined self-consistent run was left out.", "structure_found_by": "Learned potentials only proposed the structures. 4 independent searches, and one more from their best, made 6,670 trials on the learned PET-MAD-XS, many with annealing, that varied the grains' slide and the boundary's number of atoms, and exchanged unlike atoms, at the crystal's own composition. The learned PET-MAD ranked the best, and another learned potential annealed the lowest again. r²SCAN relaxed 20 candidates, and this is the lowest that ended soundly, as the relaxation's mesh ranked them. No larger repeat was tried, and the search kept the boundary to a layer about 10 Å thick.", "tests": "These tests began from our usual meshes, which have a single layer of k-points along the normal. We tested one randomly drawn high-angle boundary in each of nine conductors, in r²SCAN. Grains about 1.7 times as thick changed the energy by at most 3%. Outside MoSi2, they changed the resistance by 4% in Cu and by under 2% in the rest. In six, 18 Å of each crystal in place of 11, and a finer sum over k-points, each changed the resistance by under 1%. MoSi2's changed by 7% with a longer slab and by 2% with a finer sum. Searches twice as long, from other seeds, changed the energy by at most 1.9% for eight boundaries in elemental metals and eight in compounds, but two of their resistances by 5 and 9%. For one boundary each in CoAl, RhAl, IrAl, NiSi and NiSi2, 22 Å of each crystal in place of 15 changed the resistance by at most 0.4%, though a crystal's potential had strayed by up to 0.5 eV. On 15 ordered grain boundaries in 11 conductors, 25 Å of each crystal in the slab changed the resistance by at most 0.5%. As a second code, SIESTA with TBtrans repeated 21 of our smaller general boundaries and faults in PBEsol, on the same structures and by the same formula. Of those, 9 had guests, and all were drawn at random. Our DFT code's whole resistance differed from SIESTA's by a median 0.9%, and by at most 19%.", "lab_check": "We found no usable measurement of the resistance of a boundary or fault in such a compound. On elemental metals' clean boundaries this method missed its lab check, as in earlier studies, since real polycrystals resisted up to several times as much. These energies haven't been compared with measurements.", "geometry": {"chosen": "At random, from the boundaries with unlike planes on the two sides that fit a small periodic cell, are turned by over 15° and lie over 10° from a symmetric one. It stands for a general boundary, but isn't a draw from a real film's.", "lower grain": {"plane": "(1 0 0)", "along_x": "[0 3 -1]"}, "upper grain": {"plane": "(3 -2 6)", "along_x": "[2 0 -1]"}, "disorientation_deg": 77, "that_smallest_equivalent_rotation's_axis_from_the_boundary's_normal_deg": 59, "largest_strain_of_either_grain_in_the_plane_percent": 0.96, "r²SCAN_lattice_constants_A": [5.111, 3.345, 5.569]}, "doubts": ["Some of these results are doubtful; see the notes after them."], "energy_J_m2": {"r²SCAN": 1.21, "PBEsol": 1.21, "RPBE": 1.06}, "resistance": {"r²SCAN": {"specific_resistance_fOhm_m2": 2.34, "conductance_per_fOhm_m2": 0.2505, "perfect_crystal's_ballistic_conductance_per_fOhm_m2": {"lower grain": 0.639, "upper grain": 0.574}, "percent_of_channels_reflected": {"lower grain": 60.8, "upper grain": 56.3}, "percent_that_must_reflect_for_want_of_a_channel_at_the_same_wavevector_of_this_cell": {"lower grain": 16.0, "upper grain": 6.0}, "change_in_the_resistance_on_every_other_k_point_percent": 0.0}, "PBEsol": {"specific_resistance_fOhm_m2": 2.25, "conductance_per_fOhm_m2": 0.2574, "perfect_crystal's_ballistic_conductance_per_fOhm_m2": {"lower grain": 0.647, "upper grain": 0.581}, "percent_of_channels_reflected": {"lower grain": 60.2, "upper grain": 55.7}, "percent_that_must_reflect_for_want_of_a_channel_at_the_same_wavevector_of_this_cell": {"lower grain": 15.0, "upper grain": 5.0}, "change_in_the_resistance_on_every_other_k_point_percent": 0.0}, "LAK": {"specific_resistance_fOhm_m2": 2.41, "conductance_per_fOhm_m2": 0.2452, "perfect_crystal's_ballistic_conductance_per_fOhm_m2": {"lower grain": 0.629, "upper grain": 0.57}, "percent_of_channels_reflected": {"lower grain": 61.0, "upper grain": 57.0}, "percent_that_must_reflect_for_want_of_a_channel_at_the_same_wavevector_of_this_cell": {"lower grain": 15.0, "upper grain": 6.0}, "change_in_the_resistance_on_every_other_k_point_percent": 0.5}}, "its_range_across_methods_as_percent_of_their_mean": 6.6, "resistivity_that_one_such_boundary_across_a_line_every_10_nm_would_add_uOhm_cm": {"r²SCAN": 23.4, "PBEsol": 22.5, "LAK": 24.1}, "resistance_over_that_of_a_wall_that_scatters_every_electron_at_random": {"r²SCAN": 1.4, "PBEsol": 1.4, "LAK": 1.4}, "copper_by_the_same_methods": {"of": "the mean of six asymmetric high-angle grain boundaries", "specific_resistance_fOhm_m2": {"r²SCAN": 0.185, "PBEsol": 0.184, "LAK": 0.19}, "this_one's_over_that": {"r²SCAN": 13, "PBEsol": 12, "LAK": 13}}, "another_form_of_this_boundary": {"about": "In r²SCAN, the highest form on which one of the searches ended, as the relaxation's mesh ranked them.", "energy_J_m2": 1.25, "specific_resistance_fOhm_m2": 1.95}, "the_boundary": {"about": "In r²SCAN, against the perfect crystal with as many atoms. An atom is disturbed if its dozen or so nearest neighbours lie, as a root mean square, over 0.23 Å from their places on either side, where one of the wrong element counts as missing.", "repeat's_area_A2": 130.2, "excess_volume_A3_per_A2": 0.15, "disturbed_atoms_per_nm2": 54.5, "thickness_of_their_layer_A": 7.7, "change_in_pairs_within_2.52_A_per_nm2": {"Si–Si": 6.1, "Si–Ni": -15.4, "Ni–Ni": 6.9}, "shortest_distances_A": {"Si–Si": {"here": 2.39, "in_the_bulk": 2.65}, "Si–Ni": {"here": 2.14, "in_the_bulk": 2.26}, "Ni–Ni": {"here": 2.37, "in_the_bulk": 2.64}}, "roomiest_hole's_distance_to_its_atoms_A": {"here": 2.16, "in_the_bulk": 1.93}}, "structure": {"repeat_in_the_plane_A": [[11.5582, 0.0, 0.0], [-2.5724, 11.2619, 0.0]], "lower_crystal": {"fills_the_heights_below_A": -0.477, "vectors_A": [[2.9349, 1.6088, 0.0], [-2.7536, 4.8265, 0.0], [0.0, 0.0, 5.1125]], "atoms_A": [["Ni", -8.593, -3.515, -2.517], ["Ni", -5.749, -5.123, -0.04], ["Ni", -6.081, -4.53, 2.517], ["Ni", -8.925, -2.921, 0.04], ["Si", -6.931, -6.437, -1.642], ["Si", -6.84, -3.22, -0.914], ["Si", -7.743, -1.607, 1.642], ["Si", -7.834, -4.825, 0.914]]}, "atoms_between_A": [["Ni", 9.094, 9.354, -0.07], ["Ni", 0.489, 10.979, -0.058], ["Ni", 3.253, 6.139, -0.049], ["Ni", 6.151, 7.715, -0.04], ["Ni", 0.326, 4.546, -0.029], ["Ni", 5.993, 1.316, -0.027], ["Ni", 8.92, 2.91, -0.008], ["Ni", 0.065, 8.352, 0.008], ["Ni", 2.992, 9.946, 0.027], ["Ni", 8.66, 6.716, 0.029], ["Ni", 2.835, 3.547, 0.04], ["Ni", 5.733, 5.123, 0.049], ["Ni", 8.496, 0.283, 0.058], ["Ni", -0.108, 1.908, 0.07], ["Si", 1.173, 6.462, 0.902], ["Si", 3.904, 1.638, 0.906], ["Si", 0.976, 0.005, 0.908], ["Si", 4.06, 8.039, 0.909], ["Si", 9.804, 4.824, 0.911], ["Si", 6.989, 9.627, 0.913], ["Si", 6.842, 3.229, 0.945], ["Si", -1.673, 8.043, 1.594], ["Si", 1.244, 9.671, 1.617], ["Si", 6.931, 6.402, 1.643], ["Si", 6.716, -0.011, 1.647], ["Si", 1.084, 3.23, 1.664], ["Si", 9.689, 1.589, 1.672], ["Si", 3.983, 4.849, 1.679], ["Ni", 8.737, 9.95, 2.452], ["Ni", 2.735, 0.322, 2.489], ["Ni", 5.641, 1.919, 2.496], ["Ni", 5.787, 8.284, 2.503], ["Ni", 0.047, 5.137, 2.533], ["Ni", 8.643, 3.528, 2.543], ["Ni", 9.073, 6.139, 2.582], ["Ni", 2.876, 6.754, 2.585], ["Ni", 0.41, 7.768, 2.584], ["Ni", 6.203, 10.928, 2.611], ["Ni", 0.218, 1.319, 2.611], ["Ni", 3.309, 9.332, 2.617], ["Ni", 6.075, 4.533, 2.63], ["Ni", 3.153, 2.922, 2.631], ["Si", 7.926, 7.998, 3.352], ["Si", -0.73, 9.682, 3.37], ["Si", 7.74, 1.615, 3.425], ["Si", 4.817, -0.012, 3.444], ["Si", 4.922, 6.407, 3.534], ["Si", 10.745, 3.262, 3.55], ["Si", 2.119, 4.823, 3.557], ["Si", 10.493, -0.007, 4.171], ["Si", 7.876, 4.878, 4.209], ["Si", -0.639, 6.406, 4.23], ["Si", 2.0, 1.587, 4.241], ["Si", 4.886, 3.222, 4.247], ["Si", 5.008, 9.488, 4.269], ["Si", 2.134, 8.126, 4.288], ["Ni", 8.977, 9.333, 4.901], ["Ni", 6.293, 7.649, 4.953], ["Ni", 5.984, 1.361, 4.967], ["Ni", 0.495, 10.927, 5.01], ["Ni", 8.863, 6.783, 5.067], ["Ni", 8.94, 2.92, 5.073], ["Ni", -0.043, 8.401, 5.09], ["Ni", 8.312, 0.216, 5.126], ["Ni", -0.104, 1.853, 5.163], ["Ni", 5.755, 5.133, 5.184], ["Ni", 3.202, 6.183, 5.224], ["Ni", 0.466, 4.599, 5.231], ["Ni", 3.013, 10.055, 5.237], ["Ni", 2.834, 3.489, 5.281], ["Si", -1.6, 11.117, 5.832], ["Si", 6.92, 9.567, 5.9], ["Si", 6.873, 3.238, 5.968], ["Si", 9.884, 4.855, 5.999], ["Si", 3.932, 1.514, 6.007], ["Si", 1.152, 6.817, 6.251], ["Si", 7.272, 6.315, 6.574], ["Si", 3.406, 8.237, 6.623], ["Si", 9.553, 1.368, 6.633], ["Si", -1.744, 8.388, 6.727], ["Si", 4.168, 4.681, 6.863], ["Si", 1.02, 3.049, 6.883], ["Si", 6.552, 0.376, 6.886], ["Si", 0.686, 9.661, 6.932], ["Ni", 5.147, 6.88, 7.196], ["Ni", 2.007, 5.079, 7.378], ["Ni", 0.147, 1.0, 7.56], ["Ni", 6.067, 10.745, 7.57], ["Ni", 9.409, 6.406, 7.596], ["Ni", 8.672, 3.621, 7.606], ["Ni", 6.252, 4.56, 7.713], ["Ni", 3.123, 2.72, 7.785], ["Ni", 2.658, 10.168, 7.97], ["Ni", -0.374, 4.696, 7.978], ["Si", -1.401, 10.313, 8.181], ["Si", 6.765, 2.363, 8.29], ["Si", 6.405, 8.543, 8.306], ["Ni", 1.711, 7.829, 8.332], ["Si", 10.493, 2.692, 8.384], ["Si", 4.527, 1.052, 8.515], ["Si", 3.492, 6.31, 8.724], ["Ni", 7.38, 6.522, 8.809], ["Ni", 8.766, 8.694, 8.834], ["Si", -0.243, 6.777, 8.842], ["Ni", 4.188, 8.501, 8.909], ["Si", 1.832, 1.316, 9.14], ["Ni", 8.665, 1.331, 9.143], ["Si", 7.649, 10.686, 9.272], ["Ni", 0.534, 10.592, 9.333], ["Si", 9.183, 5.044, 9.44], ["Si", 4.541, 10.757, 9.452], ["Ni", 5.05, 3.125, 9.566], ["Ni", 1.508, 5.431, 9.831], ["Si", 2.796, 3.537, 9.931], ["Ni", 11.158, 1.389, 9.945], ["Si", 6.071, 5.216, 10.018], ["Ni", 7.611, 3.444, 10.132], ["Si", 2.273, 9.152, 10.182], ["Si", -0.081, 3.773, 10.319], ["Ni", 9.565, 7.075, 10.425], ["Si", -0.957, 9.293, 10.588], ["Ni", 5.948, 9.277, 10.625], ["Ni", 3.963, 5.368, 10.685], ["Ni", 5.079, 0.174, 10.769], ["Ni", 0.555, 7.612, 10.811], ["Si", 7.344, 7.482, 10.826], ["Si", 4.27, 7.658, 11.062], ["Si", 9.323, 2.132, 11.149], ["Ni", 8.432, 9.526, 11.215], ["Ni", 1.476, 2.181, 11.309], ["Si", 2.89, 0.364, 11.422], ["Si", 6.127, 2.227, 11.428], ["Ni", 7.567, 0.447, 11.493], ["Ni", 9.536, 4.378, 11.64], ["Ni", 3.934, 2.493, 11.882], ["Si", 2.161, 6.174, 11.886], ["Si", 11.284, 0.475, 11.922], ["Ni", 5.868, 6.274, 12.149], ["Si", -0.865, 6.359, 12.215], ["Si", 7.312, 4.482, 12.232], ["Ni", 0.5, 4.54, 12.356], ["Ni", 2.458, 8.402, 12.397], ["Si", 6.622, 10.266, 12.517], ["Ni", 8.433, 6.545, 12.702], ["Si", 4.181, 4.616, 12.753], ["Ni", -1.159, 10.402, 12.755], ["Si", 3.551, 10.462, 12.768], ["Si", 0.255, 8.612, 12.912], ["Ni", 4.963, 8.614, 13.036], ["Ni", 9.481, 1.194, 13.237], ["Si", 2.135, 3.099, 13.281], ["Si", 8.681, 8.76, 13.333], ["Ni", 1.364, 10.682, 13.341], ["Ni", 5.876, 3.221, 13.581], ["Si", 10.587, 3.285, 13.587], ["Si", 7.29, 1.417, 13.648], ["Ni", 0.479, 1.472, 13.792], ["Si", 4.174, 1.619, 14.034], ["Ni", 2.373, 5.288, 14.038], ["Si", 6.623, 7.222, 14.05], ["Ni", 8.409, 3.505, 14.12], ["Ni", -1.206, 7.371, 14.276], ["Si", 3.522, 7.37, 14.311], ["Si", 0.187, 5.544, 14.467], ["Ni", 4.955, 5.576, 14.595], ["Ni", 6.876, 9.441, 14.662], ["Si", 2.129, 0.061, 14.716], ["Si", 8.651, 5.696, 14.802], ["Ni", 1.334, 7.631, 14.809], ["Ni", 5.843, 0.215, 14.966], ["Si", 4.667, 9.665, 15.096], ["Si", 10.584, 0.236, 15.107], ["Ni", -2.121, 9.703, 15.245], ["Ni", 2.377, 2.257, 15.421], ["Si", 1.584, 9.834, 15.476], ["Si", 6.598, 4.158, 15.514]], "upper_crystal": {"fills_the_heights_above_A": 15.542, "vectors_A": [[-2.5724, 11.2619, 0.0], [-11.5582, 0.0, 0.0], [4.4831, 4.107, 0.731]], "atoms_A": [["Ni", -11.119, -1.573, 15.244], ["Ni", -7.635, -0.594, 13.381], ["Ni", -5.725, 0.195, 15.015], ["Ni", -9.209, -0.784, 16.878], ["Si", -8.773, -2.67, 12.972], ["Si", -9.44, 0.066, 14.749], ["Si", -8.071, 1.293, 17.287], ["Si", -7.404, -1.444, 15.51]]}}, "notes_on_the_results": {"doubts": ["In r²SCAN another form, within 0.05 J/m² of this one, resists 17% less.", "In r²SCAN, PBEsol and LAK: a crystal's potential in the slab strays from its bulk's by over 0.15 eV somewhere, so the slab may be too short."]}, "run_times": ["r²SCAN relaxation of the bulk, in our DFT code (8 atoms): 39 s on 16 vCPUs (AMD EPYC).", "r²SCAN relaxation of the two strained crystals, in our DFT code (8 atoms): 27 s on one H200.", "search for the boundary's low forms, on the learned potentials PET-MAD-XS and PET-MAD, 5 runs: 8,324 to 8,358 s each on 32 vCPUs (AMD EPYC).", "anneals by molecular dynamics, and relaxations with a learned potential, and not DFT, 3 runs (328 to 336 atoms): 290 to 413 s each on one shared H100.", "r²SCAN relaxation of a form of the boundary, in our DFT code, 20 runs (328 to 360 atoms): 15 to 31 s each on one H100.", "r²SCAN single points of the grains' perfect crystals, in our DFT code, 2 runs (8 atoms): 7 to 19 s each on one H100.", "r²SCAN single point of the bicrystal, in our DFT code, 2 runs (336 atoms): 74 to 93 s each on one H100.", "PBEsol relaxation of the bulk, in our DFT code (8 atoms): 23 s on 16 vCPUs (AMD EPYC).", "PBEsol single point of the bicrystal, in our DFT code (336 atoms): 40 s on one H100.", "PBEsol single points of the grains' perfect crystals, in our DFT code (8 atoms): 11 s on one H100.", "RPBE relaxation of the bulk, in our DFT code (8 atoms): 23 s on 16 vCPUs (AMD EPYC).", "RPBE single point of the bicrystal, in our DFT code (336 atoms): 43 s on one H100.", "RPBE single points of the grains' perfect crystals, in our DFT code (8 atoms): 12 s on one H100.", "r²SCAN transmission in our DFT code, 2 runs (550 atoms): 261 to 272 s each on one H100.", "PBEsol transmission in our DFT code (550 atoms): 208 s on one H100.", "LAK transmission in our DFT code (550 atoms): 576 s on one H100."]}